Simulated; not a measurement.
{"formula": "MgSiTeO6", "space_group": "P-31c", "property": "lattice thermal conductivity", "of": {"temperature_K": 300}, "method": {"name": "the phonons' Boltzmann equation with three-phonon, four-phonon and isotope scattering, and wave-like tunnelling between branches, on forces from r²SCAN", "program": "The DFT code, phono3py 4.13 and FourPhonon 1.3, with our own scripts for the force constants", "known_error": "In our test of r²SCAN near 300 K on 44 crystals that are bonded in three dimensions, it lay typically 13% above single crystals' measured values and 50% above polycrystals', and one in ten was off by a factor of 2."}, "notes": ["The conductivity is a mean over directions, for the perfect lattice as it is at 0 K, whether or not that survives to this temperature.", "The force constants were fitted to the forces in 78 randomly displaced supercells, with Born charges found by perturbation theory with r²SCAN.", "The strongest bonds set the cubic forces' share, which says little of a loosely held atom.", "The carriers' medians are weighted by the heat that each mode carries, and that of the free path needn't be the product of the other two. These medians follow whichever modes still carry the heat, so more scattering can raise them.", "The carriers' speed along a direction is only its part that way, and the figures that name no direction are of the mean.", "Branches are counted from the lowest at each wavevector.", "The phonons' mesh has 405 wavevectors, and a listed mode's share of the heat is that of all its equivalent wavevectors together. The modes nearest Γ also stand for the longer waves that the mesh misses, so their shares, and those of the lowest frequencies, depend on the mesh.", "Tunnelling between branches is in the conductivity, and is left out of the shares of the heat and of the medians.", "The grains' walls are taken to scatter every phonon. The values by axis within one grain include tunnelling.", "The crystal is taken as perfectly ordered, and any mixing of its elements on one kind of site, as in a solid solution, would usually lower the conductivity, and greatly if their masses differ widely.", "Wavevectors q are in the reciprocal axes of the conventional cell.", "The values leave out spin–orbit coupling.", "The remaining notes are on the crystal's structure and ground state.", "The gap in r²SCAN is typically 20 to 30% too narrow, by our tests."], "values": {"conductivity_W_per_m_K": 16, "conductivity_by_axis_W_per_m_K": {"a": 20, "b": 20, "c": 7.8}, "isotopically_pure_conductivity_W_per_m_K": 16, "conductivity_in_100_nm_grains_W_per_m_K": 9.2, "conductivity_by_axis_within_one_100_nm_grain_W_per_m_K": {"a": 12, "b": 12, "c": 4.6}, "frequency_below_which_heat_is_carried_in_100_nm_grains_cm-1": {"50%": 126, "90%": 297}, "percent_of_heat_by_the_lowest_three_branches_in_100_nm_grains": 47, "lattice_thermal_diffusivity_mm2_per_s": 6.0, "isochoric_heat_capacity_MJ_per_m3_K": 2.67, "heat_carriers": {"median_free_path_nm": 61, "median_speed_km_per_s": 4.3, "median_lifetime_ps": 12, "percent_of_heat_capacity_that_carries_half_the_heat": 1.1}, "heat_carriers_along_the_best_direction": {"median_speed_km_per_s": 3.8, "median_lifetime_ps": 11, "percent_of_heat_capacity_that_carries_half_the_heat": 0.66}, "heat_carriers_along_the_worst_direction": {"median_speed_km_per_s": 2.6, "median_lifetime_ps": 18, "percent_of_heat_capacity_that_carries_half_the_heat": 0.4}, "frequency_below_which_heat_is_carried_cm-1": {"50%": 92, "90%": 196}, "percent_of_heat_by_frequency_cm-1": {"0 to 50": 12, "50 to 100": 40, "100 to 150": 25, "150 to 200": 13, "200 to 250": 2, "250 to 300": 2, "300 to 350": 2, "over 350": 4}, "percent_of_heat_by_branch": {"1": 14, "2": 20, "3": 25, "4": 7, "5": 15, "6": 10, "7 to 54": 8}, "modes_that_carry_the_most_heat": [{"branch": 3, "at": "q = (1/9, 0, 0)", "equivalent_wavevectors": 6, "frequency_cm-1": 76, "speed_km_per_s": 8.4, "lifetime_ps": 42, "percent_of_heat": 11.7}, {"branch": 3, "at": "q = (1/9, 0, 1/5)", "equivalent_wavevectors": 12, "frequency_cm-1": 83, "speed_km_per_s": 7.6, "lifetime_ps": 19, "percent_of_heat": 7.1}, {"branch": 2, "at": "q = (1/9, 0, 0)", "equivalent_wavevectors": 6, "frequency_cm-1": 43, "speed_km_per_s": 4.7, "lifetime_ps": 37, "percent_of_heat": 3.3}, {"branch": 2, "at": "q = (1/9, 0, 2/5)", "equivalent_wavevectors": 12, "frequency_cm-1": 73, "speed_km_per_s": 3.9, "lifetime_ps": 40, "percent_of_heat": 3.2}, {"branch": 1, "at": "q = (1/9, 0, 1/5)", "equivalent_wavevectors": 12, "frequency_cm-1": 48, "speed_km_per_s": 4.2, "lifetime_ps": 28, "percent_of_heat": 3.2}, {"branch": 2, "at": "q = (1/9, 0, 1/5)", "equivalent_wavevectors": 12, "frequency_cm-1": 50, "speed_km_per_s": 4.3, "lifetime_ps": 18, "percent_of_heat": 2.3}, {"branch": 5, "at": "q = (2/9, 0, 1/5)", "equivalent_wavevectors": 12, "frequency_cm-1": 149, "speed_km_per_s": 7.1, "lifetime_ps": 9.0, "percent_of_heat": 2.2}, {"branch": 3, "at": "q = (0, 0, 1/5)", "equivalent_wavevectors": 2, "frequency_cm-1": 44, "speed_km_per_s": 5.8, "lifetime_ps": 50, "percent_of_heat": 2.0}], "heat_capacity_weighted_anharmonic_linewidth_percent_of_frequency": 0.94, "cubic_forces_at_classical_thermal_displacements_percent_of_harmonic": 11, "four_phonon_percent_of_heat_carrying_phonons_scattering": 4, "tunnelling_percent_of_conductivity": 2}, "structure": {"cell": {"a": 4.851, "c": 9.052}, "sites": [["Mg", "2b", 0, 0, 0], ["Si", "2c", "1/3", "2/3", 0.25], ["Te", "2d", "2/3", "1/3", 0.25], ["O", "12i", 0.0199, 0.3707, 0.1381]], "relaxed_in": "r²SCAN", "starting_structure": "a calculated one from the Alexandria database"}, "ground_state": {"method": "r²SCAN", "program": "dft", "energy_above_hull_meV_per_atom": 49, "magnetic_order": "none"}, "notes_on_the_results": {"notes": ["The conductivity would be 4% higher without four-phonon scattering, and unchanged in the relaxation-time approximation.", "Our own correction for the longest sound waves, which phono3py's mesh samples poorly, gives 14% of the conductivity.", "By the fitted force constants, the lowest optical mode at Γ is 91 cm⁻¹, moving the atoms mostly perpendicular to c, with 54% of its kinetic energy on Te, 35% on O and 11% on Si; and the lowest mode of the waves that double the cell, at A, is 62 cm⁻¹, moving the atoms mostly perpendicular to c, with 49% of its kinetic energy on Te, 35% on O and 11% on Si. A mode can be low because its atoms are heavy, so these shares needn't show which atom is held most loosely.", "A separate calculation of its harmonic spectrum, by frozen waves, found no imaginary mode at its own wavevectors."]}, "run_times": {"this_property": ["Drawing of randomly displaced supercells: 2 s on 4 vCPUs (AMD EPYC).", "r²SCAN single point, 66 runs: from 7 s (72 atoms, 2×2×2 k-mesh) to 19 s (90 atoms, 2×2×2 k-mesh) on 16 vCPUs (AMD EPYC), summing to 12 min.", "r²SCAN single point, 16 runs (54 atoms): from 10 s (6 k-points) to 19 s (2×2×2 k-mesh) on 4 vCPUs (AMD EPYC), summing to 4.1 min.", "r²SCAN DFPT permittivity and Born charges with their ground state (18 atoms, 75 k-points, further k-points of its own for the field's response): 13 s on 16 vCPUs (AMD EPYC).", "phono3py and FourPhonon, phonon Boltzmann transport with three-phonon scattering and randomly sampled four-phonon processes, after a fit of force constants to given forces (18 atoms, 405 three-phonon q-points): 4.0 min on 16 vCPUs (AMD EPYC).", "Together these used 4.5 vCPU-hours."]}}